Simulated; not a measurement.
{"formula": "BaPdSn4", "space_group": "Cmcm", "property": "optical response and colour of a metal", "method": {"name": "r²SCAN", "program": "dft", "known_error": "In our tests on 21 metals, its reflectance near 633 nm missed the measured one by 4 percentage points in the median, but by 19 to 28 in copper, TiN and AuAl₂, and in an earlier test by 38 in VN."}, "notes": ["The spectrum is that of independent particles, without local fields or spin–orbit coupling. The free electrons' damping isn't calculated, but taken as 0.1 eV. The transitions between bands are smeared by 0.1 eV, and their lifetimes, which would smooth peaks and dips, are left out.", "A reflectance is a flat surface's at normal incidence, and the colour is that of its mirror reflection in daylight. They and ε are means over polarisations. The film is free-standing and has that mean ε, and the sunlight is AM1.5G. The sphere is far smaller than the wavelength, and a value for a range is a mean over photon energy.", "The lowest plasmon is taken as the first energy at which ε₁ rises through zero with an ε₂ under 2, or under 5 if that zero is sharp. The strongest peak of energy loss can lie far higher. Over 8 eV ε₁ often grazes zero, so the plasmon can be many eV wide, and another zero could have counted. Its energy hasn't been tested against measurement.", "The remaining notes are on the crystal's structure and ground state.", "r²SCAN puts grey tin, the reference for Sn, about 0.1 eV per atom too far below white tin, the metal (against the real difference in Mehl et al., arXiv:2010.07168). So a metal's formation energy can be about 0.1 eV too high for each Sn atom, as our fit to measured intermetallics also finds, with a wide scatter. That changes its energy above the hull only where elemental Sn is a competing phase."], "values": {"unscreened_plasma_energy_of_free_electrons_eV": 4.65, "least_unscreened_plasma_energy_over_polarisations_eV": 4.5, "polarisation_of_plasmon_and_onset": "none, as they are those of the mean ε", "lowest_plasmon_eV": 12.03, "interband_onset_eV": null, "reflectance_percent": {"450 nm": 64, "550 nm": 65, "633 nm": 70, "650 nm": 71}, "permittivity_at_633_nm": {"ε1": -14, "ε2": 20}, "interband_ε2": {"0.5 eV": 98, "0.75 eV": 65, "1 eV": 43, "1.25 eV": 35, "1.5 eV": 32, "2 eV": 18, "3 eV": 10, "5 eV": 5.3}, "plasmonic_quality_−ε1/ε2_at_633_nm": 0.73, "colour_CIELAB": {"L*": 85, "a*": 2, "b*": 2, "C*": 3}, "sunlight_absorbed_by_an_opaque_piece_percent": 30, "daylight_through_a_10_nm_film_percent": 23, "width_of_hyperbolic_range_eV": 0.0, "absorption_of_a_small_sphere_in_water_um2_per_um3": {"400 to 700 nm": 16, "700 to 1350 nm": 3.6}, "mean_interband_ε2_from_800_to_2500_nm": 50}, "structure": {"cell": {"a": 4.695, "b": 18.532, "c": 7.409}, "sites": [["Ba", "4c", 0, 0.3835, 0.25], ["Pd", "4c", 0, 0.7145, 0.25], ["Sn", "4a", 0, 0, 0], ["Sn", "4c", 0, 0.5702, 0.25], ["Sn", "8f", 0, 0.1902, 0.0462]], "relaxed_in": "r²SCAN", "starting_structure": "a calculated one from the Alexandria database"}, "ground_state": {"method": "r²SCAN", "program": "dft", "energy_above_hull_meV_per_atom": 86, "magnetic_order": "none"}, "notes_on_the_results": {"notes": ["The free electrons' plasma energy is 4.65 eV (4.7 along a, 4.5 along b and 4.8 along c). With the transitions between bands, the lowest plasmon lies at 12.03 eV, where the mean ε₁ rises through zero and ε₂, with the free electrons' part, is 0.58.", "The mean ε₂ of the transitions between bands is already over 1 at 0.3 eV, the lowest energy that is looked at, so no onset is given. A clear window, in which it stays under 1 just above the plasmon, is looked for only where the plasmon lies under 5 eV.", "At 633 nm, depending on the polarisation, it reflects 72% along a, 70% along b and 68% along c, a contrast of 3 points by the unrounded values.", "The absorption of a small sphere of it in water has no strong, clear peak between 0.5 and 5 eV, but rises to 99 μm² per μm³ by 5 eV. The sphere's plasmon needs ε₁ near −3.5 and a small ε₂."]}, "run_times": {"this_property": ["r²SCAN single point with independent-particle optics (12 atoms, 200 k-points, 100-point k-mesh for the optics, 195 bands, k·p interpolation between the k-points): 2.5 min on 4 vCPUs (Intel Xeon)."]}}